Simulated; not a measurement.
{"formula": "KH2SI", "space_group": "Pmma", "property": "orbital make-up of the electronic states", "method": {"name": "r²SCAN+rVV10, with Löwdin's projections of the states", "program": "our DFT code", "known_error": "In our tests on 61 crystals, our DFT code and VASP agreed within 0.05 eV on a centre and 1 point on a share nine times in ten, but another choice of orbitals often changes a share by 10 to 60% of itself, and typically moves a centre by 0.1 eV, or by 0.3 for an early metal's d and 0.7 for a metal's p."}, "notes": ["Our DFT code projects the states on free atoms' orbitals, made orthogonal by Löwdin's method, and our own script averages over energy, so counts and shares are approximate.", "A shell's centre is the mean energy of the middle 80% of its filled states, over all its element's atoms, and its marks are the means around their 10% and 90% points. Its count includes its share of the bonds, so a formally empty shell has one too.", "Energies are from the valence-band top, and states are counted down to −12 eV, or −17 for K 3p, S 3p and I 5p. A shell may have gaps between its marks, so its centre is a mean and needn't be a level. Weight in a distant band can pull a mark far out, and the centre too.", "The shares of the highest filled and the lowest empty state are means over any states that are degenerate with them. Those within 0.3 eV can differ, since a flatter band nearby can outweigh that state.", "These states are calculated without spin–orbit coupling, which would split I 5p.", "The remaining notes are on the crystal's structure and ground state.", "The gap in r²SCAN+rVV10 is typically 20 to 30% too narrow, by our tests.", "With spin–orbit coupling a gap in r²SCAN+rVV10 is usually too narrow, so it needn't be nearer the real one than the gap without."], "caution": "Some of these results are doubtful; see the notes after them.", "structure": {"cell": {"a": 9.267, "b": 4.915, "c": 6.459}, "sites": [["K", "2a", 0, 0, 0], ["H", "4k", 0.25, 0.1989, 0.5043], ["S", "2e", 0.25, 0, 0.3591], ["I", "2f", 0.25, 0.5, 0.8665]], "relaxed_in": "r²SCAN+rVV10", "starting_structure": "a calculated one, made by putting other elements into a structure from the Materials Project or the Crystallography Open Database and relaxing it with the learned potential PET-OMat"}, "values": {"filled_shells": {"K 3p": {"electrons_per_atom": 6.0, "centre_eV": -12.33, "lower_mark_eV": -12.4, "upper_mark_eV": -12.3}, "H 1s": {"electrons_per_atom": 0.6, "centre_eV": -5.04, "lower_mark_eV": -5.5, "upper_mark_eV": -3.7}, "S 3p": {"electrons_per_atom": 4.5, "centre_eV": null, "lower_mark_eV": null, "upper_mark_eV": -0.7}, "I 5p": {"electrons_per_atom": 5.7, "centre_eV": -0.44, "lower_mark_eV": -0.8, "upper_mark_eV": -0.2}}, "shares_within_0.3_eV_of_the_valence_band_top_percent": {"I 5p": 94, "S 3p": 5, "the rest": 1}, "shares_within_0.3_eV_of_the_conduction_band_bottom_percent": {"H 1s": 11, "S 3p": 2, "I 5p": 1, "the rest": 85}, "shares_of_the_highest_filled_state_percent": {"I 5p": 89, "S 3p": 10, "the rest": 1}, "shares_of_the_lowest_empty_state_percent": {"H 1s": 10, "S 3p": 2, "the rest": 88}}, "ground_state": {"method": "r²SCAN+rVV10", "program": "our DFT code", "energy_above_hull_meV_per_atom": 37, "magnetic_order": "none"}, "notes_on_the_results": {"notes": ["Part of S 3p lies far down, among the s bands, which pull its lower mark down to −5.4 eV, and can pull its centre too, which comes out at −2.72 eV, so neither is given as a value.", "The highest energy at which K 3p holds most of the states is −12.23 eV, and the next band begins 1.50 eV above that.", "The rest of the states lies in shells that aren't named, such as most elements' outer s, or in no orbital, as between the atoms. At the conduction-band bottom it is so large that the named shells are a poor description. Most metals' empty p shells aren't projected on, so their neighbours' counts and shares take in part of that weight."]}, "run_times": {"this_property": ["Our DFT code, r²SCAN+rVV10 single point with density of states (10 atoms, 60 k-points, 594-point k-mesh for the density of states): 15 s on 16 vCPUs (Intel Xeon)."]}}